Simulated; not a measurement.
{"formula": "K4PuF10", "space_group": "C2/m", "property": "orbital make-up of the electronic states", "method": {"name": "r²SCAN+U (U = 1 eV on Pu), with Löwdin's projections of the states", "program": "dft", "known_error": "We haven't tested it with a U on an f shell, and without a U another choice of orbitals often changes a share by 10 to 60% of itself, and typically moves a centre by 0.1 eV, or by 0.3 for an early metal's d and 0.7 for a metal's p."}, "notes": ["The DFT code projects the states on free atoms' orbitals, made orthogonal by Löwdin's method, and our own script averages over energy, so counts and shares are approximate.", "A shell's centre is the mean energy of the middle 80% of its filled states, over all its element's atoms, and its marks are the means around their 10% and 90% points. Its count includes its share of the bonds, so a formally empty shell has one too.", "What a shell has below the lowest energy that is counted, as in the 2s bands of N, O and F, is left out, so its count can be short.", "Energies are from the valence-band top, and states are counted down to −12 eV, or −17 for K 3p. A shell may have gaps between its marks, so its centre is a mean and needn't be a level. Weight in a distant band can pull a mark far out, and the centre too.", "The U lowers the filled states of the shell that it acts on and raises the empty ones, so these figures depend on its size.", "In reality the 5f states of Pu are much changed by spin–orbit coupling and by correlation, which are left out, so their figures are only a rough guide.", "The shares of the highest filled and the lowest empty state are means over any states that are degenerate with them. Those within 0.3 eV can differ, since a flatter band nearby can outweigh that state.", "The rest of the states lies in shells that aren't named, such as most elements' outer s, or in no orbital, as between the atoms. Most metals' empty p shells aren't projected on, so their neighbours' counts and shares take in part of that weight.", "The d shell of Pu is wide enough to take in part of the neighbours' states, so its weight in the filled states can be too high.", "The remaining notes are on the crystal's structure and ground state.", "With spin–orbit coupling a gap in r²SCAN+U is usually too narrow, so it needn't be nearer the real one than the gap without.", "r²SCAN+U can choose the wrong magnetic order, or give one to a crystal that really has none."], "caution": "The crystal's structure or ground state is in some doubt; see the notes after the results.", "values": {"filled_shells": {"K 3p": {"electrons_per_atom": 6.0, "centre_eV": -9.29, "lower_mark_eV": -9.6, "upper_mark_eV": -9.0}, "Pu 6d": {"electrons_per_atom": 1.2, "centre_eV": -2.64, "lower_mark_eV": -2.9, "upper_mark_eV": -2.5}, "Pu 5f": {"electrons_per_atom": 4.4, "centre_eV": -1.09, "lower_mark_eV": -2.5, "upper_mark_eV": 0.0}, "F 2p": {"electrons_per_atom": 5.5, "centre_eV": -1.38, "lower_mark_eV": -2.7, "upper_mark_eV": -0.3}}, "shares_within_0.3_eV_of_the_valence_band_top_percent": {"F 2p": 72, "Pu 5f": 26, "the rest": 2}, "shares_within_0.3_eV_of_the_conduction_band_bottom_percent": {"F 2p": 96, "the rest": 3}, "shares_of_the_highest_filled_state_percent": {"Pu 5f": 59, "F 2p": 39, "the rest": 3}, "shares_of_the_lowest_empty_state_percent": {"F 2p": 96, "the rest": 3}}, "structure": {"cell": {"a": 13.288, "b": 5.767, "c": 9.312, "beta": 133.07}, "sites": [["K", "4i", 0.2185, 0, 0.8303], ["K", "4i", 0.3919, 0, 0.5912], ["Pu", "2a", 0, 0, 0], ["F", "4h", 0, 0.1738, 0.5], ["F", "8j", 0.0801, 0.2185, 0.9075], ["F", "8j", 0.1668, 0.2152, 0.2485]], "relaxed_in": "r²SCAN+U (U = 1 eV on Pu)", "starting_structure": "a calculated one from the Alexandria database"}, "ground_state": {"method": "r²SCAN+U", "program": "dft", "energy_above_hull_meV_per_atom": 19, "magnetic_order": "antiferromagnetic", "kind_of_order_is_decided_in_this_method": false}, "notes_on_the_results": {"notes": ["The highest energy at which K 3p holds most of the states is −8.93 eV, and the next band begins 5.10 eV above that.", "The remaining notes are on the crystal's structure and ground state.", "The crystal's relaxation began in space group I4/m with 15 atoms in the primitive cell, and didn't keep that symmetry.", "The ground state's moments on plutonium are the spins alone, without the orbital moments that spin–orbit coupling brings. The real moments on plutonium, and their order, may be quite different, or they may vanish.", "Against the structure on which the magnetic orders were first compared, the lowest one's relaxation strains the crystal by up to 2.9% and shifts atoms by up to 0.43 Å.", "The electrons with a U may settle in several states, and this is the lowest that a search found in this cell."]}, "run_times": {"this_property": ["r²SCAN+U single point with density of states (30 atoms, 48 k-points, 432-point k-mesh for the density of states, spin-polarised): 93 s on 16 vCPUs (AMD EPYC)."]}}